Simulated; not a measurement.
{"formula": "Zr4Ni3Cu", "space_group": "Pmm2", "property": "electric field gradients and quadrupole couplings", "method": {"name": "r²SCAN", "program": "our DFT code", "known_error": "In our tests on 74 crystals, none a known magnet or with a U, 83 quadrupole couplings lay typically 10% from the measured ones, but small ones can be far off, and in four salts with nearly degenerate d orbitals Fe's Mössbauer splittings were mostly 1.6 to 3 times too large."}, "notes": ["The gradients are for atoms at rest. Vzz is the tensor's principal value of largest size. A coupling is the size of eQVzz/h, for the isotope's tabulated quadrupole moment Q (Stone, IAEA, INDC(NDS)-0833, 2021). A site's number counts its element's sites in the structure's order.", "The gradients are those of the magnetic state, whose order, uneven filling of the orbitals or slight distortion can give a site a gradient or an asymmetry that the structure's symmetry forbids. Where it makes a site's atoms differ, the largest is given. An NQR line leaves out the hyperfine field of that order, which would split it."], "caution": "Some of these results are doubtful; see the notes after them.", "structure": {"cell": {"a": 3.28, "b": 4.076, "c": 10.054}, "sites": [["Zr", "1a", 0, 0, 0], ["Zr", "1b", 0, 0.5, 0.2856], ["Zr", "1c", 0.5, 0, 0.505], ["Zr", "1d", 0.5, 0.5, 0.7775], ["Ni", "1a", 0, 0, 0.7232], ["Ni", "1b", 0, 0.5, 0.5588], ["Ni", "1c", 0.5, 0, 0.2227], ["Cu", "1d", 0.5, 0.5, 0.0652]], "relaxed_in": "r²SCAN", "starting_structure": "a calculated one from the Alexandria database"}, "values": {"sites": {"Zr1": {"Vzz_1e21_V_per_m2": -2.72, "asymmetry": 0.02, "isotope": "91Zr", "quadrupole_coupling_size_MHz": 11.6, "highest_NQR_line_MHz": 3.47}, "Zr2": {"Vzz_1e21_V_per_m2": 3.14, "asymmetry": 0.53, "isotope": "91Zr", "quadrupole_coupling_size_MHz": 13.4, "highest_NQR_line_MHz": 3.82}, "Zr3": {"Vzz_1e21_V_per_m2": 2.13, "asymmetry": 0.67, "isotope": "91Zr", "quadrupole_coupling_size_MHz": 9.08, "highest_NQR_line_MHz": 2.54}, "Zr4": {"Vzz_1e21_V_per_m2": 1.5, "asymmetry": 0.57, "isotope": "91Zr", "quadrupole_coupling_size_MHz": 6.38, "highest_NQR_line_MHz": 1.81}, "Ni1": {"Vzz_1e21_V_per_m2": 3.84, "asymmetry": 0.51, "isotope": "61Ni", "quadrupole_coupling_size_MHz": 15.0, "highest_NQR_line_MHz": 7.84}, "Ni2": {"Vzz_1e21_V_per_m2": 4.6, "asymmetry": 0.48, "isotope": "61Ni", "quadrupole_coupling_size_MHz": 18.0, "highest_NQR_line_MHz": 9.35}, "Ni3": {"Vzz_1e21_V_per_m2": 4.54, "asymmetry": 0.4, "isotope": "61Ni", "quadrupole_coupling_size_MHz": 17.8, "highest_NQR_line_MHz": 9.13}, "Cu": {"Vzz_1e21_V_per_m2": 5.09, "asymmetry": 0.1, "Vzz_axis": "along a", "isotope": "63Cu", "quadrupole_coupling_size_MHz": 27.1, "highest_NQR_line_MHz": 13.6}}}, "ground_state": {"method": "r²SCAN", "program": "our DFT code", "energy_above_hull_meV_per_atom": 17, "magnetic_order": "ferromagnetic", "kind_of_order_is_decided_in_this_method": false}, "notes_on_the_results": {"notes": ["By Löwdin's projections, Cu's d orbitals hold 9.61 electrons, and dxy + dx²−y² − (dxz + dyz)/2 − dz² is −0.02, with z along the axis of Vzz. These counts move charge from anions to cations, so they compare only between sites with like neighbours, and to about 0.03 electron. A positive imbalance makes Vzz more positive, but uneven p orbitals, which aren't counted, often outweigh it.", "The gradient at Ni1, Ni2 and Ni3 is less sure than the known error says. In our repeats of gradients over 0.3 × 10²¹ V/m² that passed our other checks, our DFT code's and VASP's sizes differed by over a quarter at 17 of 48 sites of Ni and 12 of 44 of Ir, against 4% of all others.", "At Zr1, Zr2, Zr3, Zr4, Ni1, Ni2 and Ni3, a coarser mesh of k-points may change the gradient by up to a quarter, or by 0.04 × 10²¹ V/m² where it is small.", "The remaining notes are on the crystal's structure and ground state.", "The magnetic order is undecided, since a rougher run with opposed spins, which are slight within the atomic spheres, ended near or below parallel spins and wasn't followed up. DFT often gives a metal weak moments that the real one lacks, so this one's may not be real."]}, "run_times": {"this_property": ["Our DFT code, r²SCAN single point with electric field gradients, 2 runs (8 atoms, spin-polarised): 2.4 min (1,440 k-points) and 3.8 min (2,940 k-points) on 16 vCPUs (AMD EPYC).", "Our DFT code, r²SCAN single point (8 atoms, 640 k-points, spin-polarised): 82 s on 16 vCPUs (AMD EPYC).", "Together these used 2.0 vCPU-hours."]}}